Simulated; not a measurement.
{"formula": "LaAgSnSe3", "space_group": "Cmcm", "property": "effective masses", "method": {"name": "r²SCAN+rVV10 without spin–orbit coupling or phonons, as the bare bands' conductivity masses, averaged over each edge's carriers at 300 K", "program": "The DFT code and BoltzTraP2 26.3.1", "known_error": "In our tests against HSE06 with spin–orbit coupling, r²SCAN's mean masses were 8% off for the electrons of 12 semiconductors and 13% off for the holes of nine, which were mostly too light."}, "notes": ["A carrier's mass is the harmonic mean over directions.", "The distance to the next band is the least at one k-point, among the states within 0.1 eV of the edge.", "Spin–orbit coupling on its heavy atoms can change the masses markedly.", "Coordinates of k are in the reciprocal axes of the conventional cell.", "The remaining notes are on the crystal's structure and ground state.", "r²SCAN+rVV10 puts Cu's and Ag's filled d levels too high, so such a compound's gap is typically 0.6 to 1.1 eV too narrow, and can close."], "structure": {"cell": {"a": 4.206, "b": 13.524, "c": 11.108}, "sites": [["Ag", "4c", 0, 0.4759, 0.25], ["La", "4a", 0, 0, 0], ["Sn", "4c", 0, 0.7624, 0.25], ["Se", "4c", 0, 0.0978, 0.25], ["Se", "8f", 0, 0.3516, 0.0696]], "relaxed_in": "r²SCAN+rVV10", "starting_structure": "a calculated one from the Open Quantum Materials Database"}, "values": {"electron_mass_mₑ": 0.52, "electron_masses_by_direction_mₑ": {"along b": 0.35, "along a": 0.47, "along c": 1.3}, "electron_density_of_states_mass_mₑ": 1.5, "effective_density_of_conduction_states_at_300_K_per_cm3": 4.6e+19, "conduction_bottom_at": "zone-boundary point k = (0.5, 0.5, 0)", "distance_to_the_next_conduction_band_eV": 0.25, "hole_mass_mₑ": 0.81, "hole_masses_by_direction_mₑ": {"along a": 0.51, "along b": 0.74, "along c": 2.6}, "hole_density_of_states_mass_mₑ": 1.9, "effective_density_of_valence_states_at_300_K_per_cm3": 6.7e+19, "valence_top_at": "near k = (0.17, 0, 0)", "distance_to_the_next_valence_band_eV": 0.0}, "ground_state": {"method": "r²SCAN+rVV10", "program": "dft", "energy_above_hull_meV_per_atom": 126, "magnetic_order": "none"}, "run_times": {"this_property": ["r²SCAN+rVV10 single point with band energies, 6 runs (12 atoms, 40 k-points): from 6 s (bands at 42 k-points) to 57 s (bands at 320 k-points) on 16 vCPUs, summing to 2.2 min.", "r²SCAN+rVV10 single point with band energies (12 atoms, 40 k-points, bands at 1 k-point): 15 s on 4 vCPUs (Intel Xeon).", "BoltzTraP2, band interpolation and Boltzmann transport (12 atoms, 6 bands, 752 irreducible k-points): 22 s on 4 vCPUs (AMD EPYC).", "Together these used 38 vCPU-minutes."]}}